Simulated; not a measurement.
{"formula": "Y3Ag4Si4", "space_group": "Immm", "property": "plasma frequency and Fermi velocity", "method": {"name": "r²SCAN", "program": "The DFT code and BoltzTraP2 26.3.1", "known_error": "In our tests on 28 metals, its plasma frequencies missed the measured ones by 13% in the median and were mostly too high, most of all in the magnets Fe and FeSn, at 1.7 and 2.6 times the measured."}, "notes": ["BoltzTraP2 interpolated the bands from 1149 irreducible k-points. The sums over the Fermi surface are at 300 K, without spin–orbit coupling. The plasma frequency is Drude's, unscreened. All electrons are taken to have one mean free path λ, which isn't calculated. Correlations that make electrons heavier are left out."], "values": {"plasma_frequency_eV": 3.37, "rms_fermi_velocity_1e5_m_per_s": 4.73, "resistivity_times_mean_free_path_1e-16_ohm_m2": 22.4, "lowest_plasma_frequency_eV": 2.32, "highest_plasma_frequency_eV": 3.91, "resistivity_times_mean_free_path_along_best_axis_1e-16_ohm_m2": 16.5, "resistivity_times_mean_free_path_along_worst_axis_1e-16_ohm_m2": 42.8}, "structure": {"cell": {"a": 4.055, "b": 4.2, "c": 25.613}, "sites": [["Y", "2a", 0, 0, 0], ["Y", "4j", 0.5, 0, 0.3526], ["Ag", "4i", 0, 0, 0.2516], ["Ag", "4j", 0.5, 0, 0.0935], ["Si", "4i", 0, 0, 0.4545], ["Si", "4j", 0.5, 0, 0.1881]], "relaxed_in": "r²SCAN", "starting_structure": "a calculated one from the Alexandria database"}, "ground_state": {"method": "r²SCAN", "program": "dft", "energy_above_hull_meV_per_atom": 45, "magnetic_order": "none"}, "notes_on_the_results": {"notes": ["The plasma frequency is 3.91 eV along a, 3.65 along b and 2.32 along c, with a root mean square of 3.37. On their own k-mesh, these sums have 0.38 states per eV and atom at the Fermi level.", "The resistivity times λ is 16.5 × 10⁻¹⁶ Ω m² along a, 20.0 along b and 42.8 along c, with a harmonic mean of 22.4.", "The remaining notes are on the crystal's structure and ground state.", "Another structure of this formula, one built by analogy with a form of Y₃Cu₄Si₄, in space group Immm too but with its atoms arranged differently, lies 40 meV per atom below the crystal."]}, "run_times": {"this_property": ["r²SCAN single point with band energies, 7 runs (11 atoms, 200 k-points): from 11 s (bands at 174 k-points) to 39 s (bands at 1,149 k-points) on 16 vCPUs (Intel Xeon), summing to 2.2 min.", "BoltzTraP2, band interpolation and Boltzmann transport, 4 runs (11 atoms, 6 bands): from 4 s (86 irreducible k-points) to 11 s (1,149 irreducible k-points) on 4 vCPUs, summing to 26 s.", "Together these used 37 vCPU-minutes."]}}